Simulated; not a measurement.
{"formula": "CoCO3", "space_group": "Cmcm", "property": "magnetic ordering temperature, exchange couplings and magnons", "method": {"name": "r²SCAN+U (U = 2.3 eV on Co) fit to collinear orders' energies, with a classical Monte Carlo", "program": "The DFT code and UppASD 6.0.2", "known_error": "On oxides and fluorides with a U it was mostly too low, and came within a quarter of the measured ordering temperature for 7 of 9 in our first test but only 1 of 11 in a second, where it gave 0.1 to 2 times the measured one, and it was far too high for a ferromagnetic iodide."}, "notes": ["The couplings are from the energies of collinear orders, with the relaxed crystal held. 15 runs were made, in cells of up to 20 atoms. The k-meshes have 48 to 96 points.", "The magnons are from linear spin-wave theory without anisotropy.", "The Curie–Weiss temperature is much rougher than an ordering temperature, and can have the wrong sign where couplings compete.", "A coupling's neighbours are the number of such pairs that an atom of its first site has, on average.", "With the same couplings, quantum spins S would have mean-field and Curie–Weiss temperatures (S + 1)/S times as large as these classical ones.", "With a U the couplings and magnons may still be too strong. Classical spins order too low, which can hide that in the temperature.", "The remaining notes are on the crystal's structure and ground state.", "In our tests on oxides, the gap in r²SCAN with a U missed measured ones by 0.5 eV on average, and was about as often too wide as too narrow.", "r²SCAN+U can choose the wrong magnetic order, or give one to a crystal that really has none."], "caution": "Some of these results are doubtful; see the notes after them.", "values": {"neel_temperature_K": 47, "mean_field_temperature_K": 63, "curie_weiss_temperature_K": -28, "model_keeps_the_order": true, "magnon_bandwidth_meV": 14, "fastest_magnon_speed_km_per_s": 4.4, "slowest_magnon_speed_km_per_s": 2.6, "mean_spins_with_what_they_induce_μB": {"Co": 3.0}, "chief_couplings": [{"pair": "Co–Co", "distance_Å": 3.23, "neighbours": 2, "spins": "parallel", "J_meV": 2.04}, {"pair": "Co–Co", "distance_Å": 3.71, "neighbours": 2, "spins": "opposed", "J_meV": -3.51}, {"pair": "Co–Co", "distance_Å": 4.39, "neighbours": 4, "spins": "parallel", "J_meV": 0.14}, {"pair": "Co–Co", "distance_Å": 4.92, "neighbours": 4, "spins": "opposed", "J_meV": -0.48}, {"pair": "Co–Co", "distance_Å": 5.75, "neighbours": 8, "spins": "opposed", "J_meV": -0.35}, {"pair": "Co–Co", "distance_Å": 7.42, "neighbours": 2, "spins": "parallel", "J_meV": -0.03}]}, "measured": ["Measured on CoCO3 (R-3c): Curie-Weiss temperature -52 K.", "Measured on CoCO3 (R-3c): Néel temperature 18 K.", "Measured on CoCO3 (R-3c): Néel temperature 18.1 K (canted, weak ferromagnet).", "Measured on CoCO3 (R-3c): Néel temperature 17.5 K."], "structure": {"cell": {"a": 3.233, "b": 8.158, "c": 7.419}, "sites": [["Co", "4a", 0, 0, 0], ["C", "4c", 0, 0.2849, 0.25], ["O", "4c", 0, 0.1285, 0.25], ["O", "8f", 0, 0.3631, 0.099]], "relaxed_in": "r²SCAN+U (U = 2.3 eV on Co)", "starting_structure": "a calculated one from the Alexandria database"}, "ground_state": {"method": "r²SCAN+U", "program": "dft", "energy_above_hull_meV_per_atom": 41, "magnetic_order": "antiferromagnetic"}, "notes_on_the_results": {"notes": ["They are fitted to E = −Σ J e·e over pairs of unit vectors, so a positive J favours parallel spins. There are 6 couplings, out to 7.4 Å, which take in those of longer bonds. The fit has no separate term for 3 bonds within that reach, the shortest at 6.34 Å, so their couplings are either missing or taken in by others. The model lacks a coupling between spins two steps apart along a row of neighbours, at 6.5 Å, which no order in a merely doubled cell can show. The fit misses the energies by 0.02 meV per spin, where those energies span 13 meV per spin.", "All of one atom's couplings add up to: Co +16.3 meV. In such a sum each counts as positive where it favours this order. In the model, parallel spins lie 12 meV per spin above this order, with the structure held.", "In the model this order is stable against every small turn, so no spiral, canting or other order lies lower. But the coupling that the model lacks, two steps along a row, can turn such an order into a spiral, and usually lowers the ordering temperature. So a spiral isn't ruled out for the crystal.", "The remaining notes are on the crystal's structure and ground state.", "The crystal lies 41 meV per atom above another structure of this formula, a measured one (COD 9007713) in space group R-3c."]}, "run_times": {"this_property": ["r²SCAN+U single point, 15 runs (spin-polarised): from 11 s (10 atoms, 96 k-points) to 22 s (20 atoms, 48 k-points) on 4 vCPUs (AMD EPYC), summing to 4.3 min.", "UppASD, classical Heisenberg Monte Carlo temperature scan with the model's ground state and spin waves (2 spins and 22 couplings per cell, supercells of some thousands of spins): 35 s on 16 vCPUs (AMD EPYC).", "Together these used 27 vCPU-minutes."]}}